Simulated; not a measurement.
{"material": "amorphous Sb₂₄S₇₆", "nominal_atomic_percent": {"S": 76.0, "Sb": 24.0}, "how_its_cells_were_made": "A learned potential (a NEP) cooled 6 melts of about 100 atoms (starting temperature 1200 K) at 0.7 K/ps, under 0.3 GPa, and another, PET-MAD, annealed them. VASP, in r²SCAN+rVV10 without spin, then relaxed each glass's atoms and volume at 0 K. The melts were cooled under a load, which was chosen to bring six trial glasses near their measured densities. So fast a quench leaves more disorder than a real glass has, and the composition may really crystallise or unmix.", "cell": "Number 5 of 6. One cell's values scatter about the glass's.", "atoms_in_the_cell": {"S": 76, "Sb": 24}, "structure": {"method": "A learned potential's quench, last relaxed in r²SCAN+rVV10 by our DFT code.", "cubic_cell_side_angstrom": 13.947, "positions_angstrom": {"S": [[2.51, 7.52, 6.83], [3.34, 2.14, 1.45], [5.02, 12.49, 6.63], [1.68, 4.74, 10.69], [5.01, 6.15, 2.53], [10.34, 0.67, 5.83], [6.25, 9.86, 0.75], [4.91, 2.15, 9.86], [11.43, 4.68, 12.16], [7.93, 10.53, 5.11], [6.39, 7.59, 6.74], [3.24, 11.81, 3.38], [1.99, 1.63, 13.94], [7.41, 8.23, 10.27], [6.34, 0.81, 10.33], [0.29, 11.34, 11.76], [12.91, 2.02, 7.37], [6.99, 3.89, 0.73], [0.64, 10.85, 1.18], [5.85, 9.71, 2.77], [10.18, 0.59, 9.43], [4.91, 4.57, 6.66], [10.74, 8.88, 2.25], [10.24, 3.43, 11.04], [2.95, 9.25, 10.71], [7.98, 2.21, 3.77], [13.6, 9.57, 7.98], [2.7, 8.39, 1.02], [2.04, 1.92, 6.44], [1.31, 6.35, 3.56], [12.95, 7.07, 13.93], [7.97, 13.43, 0.85], [3.67, 4.9, 13.29], [11.02, 9.48, 5.78], [13.89, 12.66, 0.79], [10.03, 2.91, 0.73], [4.96, 1.27, 4.67], [13.09, 3.59, 12.69], [7.21, 4.93, 9.31], [9.93, 10.89, 4.81], [13.26, 12.93, 9.27], [2.36, 11.05, 5.11], [8.92, 12.33, 2.26], [13.63, 5.65, 7.71], [1.13, 10.03, 13.03], [5.23, 10.47, 6.97], [1.75, 13.56, 13.91], [8.62, 6.95, 4.14], [11.06, 4.11, 5.27], [4.63, 9.35, 11.9], [9.9, 6.82, 7.65], [6.8, 2.64, 13.09], [12.51, 7.35, 10.27], [12.83, 4.31, 2.27], [6.06, 2.61, 3.71], [8.05, 12.67, 8.08], [2.39, 6.05, 12.07], [2.33, 3.22, 2.88], [0.89, 9.8, 4.37], [4.22, 12.96, 12.08], [11.91, 0.16, 12.55], [5.27, 11.57, 3.46], [10.22, 10.95, 10.62], [1.99, 13.81, 6.21], [7.41, 5.74, 13.87], [2.91, 10.86, 9.47], [13.36, 1.06, 3.75], [10.89, 13.04, 2.17], [5.5, 12.86, 10.46], [3.37, 13.23, 7.67], [7.6, 2.08, 7.18], [9.81, 8.2, 12.84], [3.13, 4.61, 9.21], [8.25, 12.44, 12.97], [0.87, 2.29, 8.1], [0.18, 8.41, 9.57]], "Sb": [[2.28, 5.06, 6.9], [10.69, 11.94, 12.83], [3.37, 7.83, 3.33], [7.69, 10.29, 7.57], [13.32, 3.36, 4.63], [12.43, 1.06, 10.24], [11.83, 13.21, 4.53], [1.26, 5.03, 1.52], [12.16, 8.75, 12.29], [10.82, 12.32, 8.63], [2.02, 12.86, 10.74], [9.03, 6.42, 10.02], [11.62, 4.32, 7.67], [11.0, 7.49, 4.21], [7.94, 0.04, 5.81], [9.15, 1.76, 12.69], [5.16, 2.22, 7.25], [10.63, 6.86, 0.8], [3.87, 10.44, 0.06], [0.2, 7.98, 6.09], [12.35, 2.22, 0.73], [5.71, 6.87, 9.03], [8.08, 5.82, 6.26], [5.15, 6.82, 0.16]]}}, "density": {"method": "The volume that VASP's r²SCAN+rVV10 gave after the learned potential's quench.", "known_error": "It was about 4% under the measured density in 32 chalcogenide glasses and films.", "g_per_cm3": 3.28}, "thermal_conductivity": {"method": "Calculated by the harmonic theory of Allen and Feldman, in r²SCAN+rVV10 without spin, by our plane-wave PAW DFT code. That relaxed the cell's atoms again at its volume, to 0.003 eV/Å, and found its force constants by perturbation theory, at 300 eV and Γ. They were interpolated to 4×4×4 wavevectors, with the long-ranged forces of the Born charges. A mode's diffusivity sums its couplings to the others by the heat flux, and we gave that sum's delta function a Gaussian's standard deviation of 0.51 meV, which is four spacings of the lower half of the modes. The modes have Bose–Einstein statistics, and the structure is frozen at every temperature. Anharmonicity, the long free paths of sound waves, any electrons' heat and a film's interfaces are left out.", "known_error": "It usually reads low, and it failed its check on changes. For about 35 chalcogenide glasses and films at room temperature, it gave a median of about 0.75 of the measured value, and 0.6 to 1.15 for eight in ten. Most bulk selenides read about 0.7, as did Ge₂Sb₂Te₅, the best-measured film, while one laboratory's films and two Te-rich glasses mostly read high. It followed the changes among bulk Ge–Ga–Se glasses, but among like tellurides it did worse than assuming none. Other temperatures are unchecked, and many such glasses soften or crystallise below 600 K.", "cautions": ["Some of these results are doubtful; see the notes after them."], "at_300_k_w_per_m_k": 0.182, "along_x_y_and_z_at_300_k_w_per_m_k": [0.172, 0.185, 0.19], "by_temperature_w_per_m_k": {"100 K": 0.156, "150 K": 0.17, "200 K": 0.177, "250 K": 0.18, "300 K": 0.182, "400 K": 0.185, "500 K": 0.186, "600 K": 0.186}, "notes_on_the_results": {"cautions": ["In this cell, some interpolated modes away from Γ are imaginary, and are left out."]}}, "run_times": ["r²SCAN+rVV10 relaxation, perturbation theory with a field and Allen–Feldman sums in our DFT code (100 atoms): 661 s on 16 vCPUs (AMD EPYC)."]}